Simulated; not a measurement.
{"molecule": "ZrMeF2", "what": "The cross section and rate for the ionisation of difluoro(methyl)zirconium by electrons, with its polarisability, in the gas", "formula": "CH3F2Zr", "ligands": {"Me": "methyl"}, "about": "Each species is calculated as one molecule in vacuum, in its lowest form found. Molecules are chosen to fill series, and some have never been made.", "series": ["The ions of MMeF2, in the gas", "The ions of ZrF2X, in the gas", "The ions of ZrMeX2, in the gas", "The ions of ZrMe₃₋ₙFₙ, in the gas", "The ions of ZrMeFₙ, in the gas"], "method": {"structure": "The lowest form found of the neutral, a doublet, from starts that the learned potential OrbMol-v2 proposed. It was relaxed in ωB97X-D3(BJ), in PySCF.", "cross_section": "The binary-encounter-Bethe (BEB) model of Kim and Rudd (Phys. Rev. A 50, 3954), a formula with no fitted constant, on the binding and kinetic energies of Hartree–Fock orbitals from PySCF 2.15.1. Those are in def2-TZVP. The level with the largest share (99%) of the orbital that ωB97X-D3(BJ)'s ion lacks is moved to ωB97M-V's vertical ionisation energy, as is any that lies above that, and the others keep Hartree–Fock's energies, which are often too deep. The rates depend strongly on those levels, so they're rougher than the peak. It's the total over all the ions that a collision gives, but leaves out excitation followed by autoionisation. Orbitals of like energies are listed together. Atoms beyond Ne have that basis uncontracted, and SBKJC core potentials, after Huo and Kim (Chem. Phys. Lett. 319, 576). Ionisation from those cores is left out.", "on_G₀W₀'s_levels": "The same sum, on ωB97X-D3(BJ)'s orbitals in that basis, with their binding energies from PySCF's G₀W₀ (density-fitted, by analytic continuation), and with no level moved. Each estimates a band of the photoelectron spectrum, without spin–orbit coupling, though beyond about 20 eV a real band often breaks up into satellites. Levels that DFT puts deeper than 40 eV only keep DFT's energies, and are marked so. A level's make-up is Löwdin's, in the free atoms' orbitals. Each spin has levels of its own, which only roughly stand for the ion's multiplets.", "dipole_and_polarisability": "ωB97M-V without its VV10 term, in PySCF, with all electrons in x2c-TZVPPall and diffuse functions. The polarisability is the electronic part alone, from the dipole in small static fields."}, "checks_against_measurements": ["On 1 measured peak cross section of a transition metal's compound, BEB on Hartree–Fock's levels is off by 0.30 Å² (2.0%), but that is too few to judge. BEB on G₀W₀'s levels is off by 9.7%.", "The rates, and the cross sections away from the peak, aren't checked.", "On 23 measured first photoelectron bands of transition metals' compounds (mostly closed shells), G₀W₀ is off by a mean of 0.25 eV (2.6%) and at most 0.7 eV, which passes the limit of 5% that was set beforehand. Their deeper levels aren't checked.", "On 16 measured polarisabilities (of hydrides, halides, three metallocenes and OsO4), ωB97M-V is off by a mean of 0.31 Å³ (3.6%), which passes the limit of 6% that was set beforehand, as do its trends. It had no case like this one, so this counts as unchecked."], "vertical_ionisation_energy_eV": {"ωB97M-V": 7.56, "PBE0-D3(BJ)": 7.6, "r²SCAN-D4": 7.55, "B2GP-PLYP-D3(BJ)": 7.6, "CCSD(T)": 7.62}, "Hartree–Fock_orbitals_[binding_eV,kinetic_eV,electrons]": [[8.4, 28.2, 1, "moved to the ionisation energy"], [11.0, 32.5, 2], [14.8, 25.5, 4], [16.7, 81.7, 5], [17.0, 78.9, 3], [17.4, 79.7, 2], [17.9, 80.2, 2], [24.9, 33.1, 2], [38.9, 84.7, 2], [40.1, 76.1, 1], [40.4, 86.0, 1], [41.0, 42.6, 1], [42.7, 40.8, 1], [43.1, 70.5, 1], [43.6, 60.7, 1], [44.7, 64.2, 2], [69.5, 27.7, 2], [304.6, 435.9, 2], [714.4, 1013.4, 4]], "BEB_cross_section_Å²": {"8 eV": 0.0608, "10 eV": 0.346, "12 eV": 0.697, "15 eV": 1.32, "20 eV": 2.96, "30 eV": 5.65, "50 eV": 8.01, "70 eV": 8.79, "100 eV": 8.88, "200 eV": 7.5, "500 eV": 4.66, "1000 eV": 2.9}, "its_peak": {"eV": 88, "Å²": 8.93}, "BEB_rate_coefficient_for_Maxwellian_electrons_m³_per_s": {"kT = 2 eV": {"value": 4e-16, "with_the_methods'_highest_and_lowest_ionisation_energies": [3.9e-16, 4e-16]}, "kT = 3 eV": {"value": 2.3e-15, "with_the_methods'_highest_and_lowest_ionisation_energies": [2.2e-15, 2.3e-15]}, "kT = 5 eV": {"value": 1.2e-14, "with_the_methods'_highest_and_lowest_ionisation_energies": [1.2e-14, 1.2e-14]}, "kT = 10 eV": {"value": 5.9e-14, "with_the_methods'_highest_and_lowest_ionisation_energies": [5.8e-14, 5.9e-14]}}, "on_G₀W₀'s_levels": {"G₀W₀_levels_[binding_eV,kinetic_eV,electrons,make-up]": [[7.5, 28.3, 1, "64% Zr 4d, 30% Zr 5s"], [10.3, 33.8, 2, "69% C 2p"], [14.1, 29.4, 4, "55% C 2p, 36% H 1s"], [14.6, 83.3, 4, "96% F 2p"], [14.9, 78.1, 4, "88% F 2p"], [15.3, 76.6, 2, "81% F 2p"], [15.7, 80.1, 2, "88% F 2p"], [21.9, 33.9, 2, "51% C 2s, 41% H 1s"], [34.1, 100.9, 2, "75% F 2s, 20% Zr 4p"], [35.1, 102.9, 2, "81% F 2s"], [37.3, 41.6, 1, "99% Zr 4p"], [38.2, 46.0, 1, "86% Zr 4p"], [38.4, 42.9, 2, "93% Zr 4p"], [39.4, 49.3, 2, "76% Zr 4p"], [61.4, 27.8, 2, "97% Zr 4s", "DFT's"], [278.8, 435.5, 2, "99% C 1s", "DFT's"], [673.1, 1012.9, 4, "100% F 1s", "DFT's"]], "BEB_cross_section_Å²": {"8 eV": 0.0658, "10 eV": 0.354, "12 eV": 0.819, "15 eV": 1.6, "20 eV": 3.78, "30 eV": 6.79, "50 eV": 9.41, "70 eV": 10.2, "100 eV": 10.2, "200 eV": 8.56, "500 eV": 5.28, "1000 eV": 3.27}, "its_peak": {"eV": 84, "Å²": 10.3}, "BEB_rate_coefficient_for_Maxwellian_electrons_m³_per_s": {"kT = 2 eV": 4.6e-16, "kT = 3 eV": 2.8e-15, "kT = 5 eV": 1.5e-14, "kT = 10 eV": 7.1e-14}, "agreement": "Its first level, at 7.52 eV, is within 1% of ωB97M-V's vertical ionisation energy. Its peak is 16% above that on Hartree–Fock's levels, and its rate at kT = 3 eV is 20% above theirs."}, "in_ωB97M-V": {"dipole_moment_D": 1.25, "mean_polarisability_Å³": 9.25}, "atoms_in_ωB97X-D3(BJ)_Å": "Zr 0.000 0.000 0.000; C 0.205 0.085 -2.204; H -0.391 0.879 -2.667; H 1.240 0.193 -2.545; H -0.170 -0.873 -2.601; F -1.574 0.826 0.717; F 1.627 -0.250 0.983", "run_times": ["ωB97X-D3(BJ) relaxations of a neutral species, with its vibrations, and its single points in four functionals and with spin–orbit coupling, and its ions at that structure, its Hartree–Fock orbitals and its dipole in small fields, in PySCF (7 atoms): 533 s on 4 vCPUs (Intel Xeon).", "ωB97X-D3(BJ) single points of a neutral and its cation, with the neutral's Hartree–Fock orbitals and G0W0 levels, in PySCF (7 atoms): 30 s on 4 vCPUs (Intel Xeon)."]}